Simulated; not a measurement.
{"formula": "Y4AgTeSe2", "space_group": "P2/m", "property": "plasma frequency and Fermi velocity", "method": {"name": "r²SCAN+rVV10", "program": "The DFT code and BoltzTraP2 26.3.1", "known_error": "In our tests on 28 metals, its plasma frequencies missed the measured ones by 13% in the median and were mostly too high, most of all in the magnets Fe and FeSn, at 1.7 and 2.6 times the measured."}, "notes": ["BoltzTraP2 interpolated the bands from 2006 irreducible k-points. The sums over the Fermi surface are at 300 K, without spin–orbit coupling. The plasma frequency is Drude's, unscreened. All electrons are taken to have one mean free path λ, which isn't calculated. Correlations that make electrons heavier are left out."], "structure": {"cell": {"a": 7.18, "b": 4.058, "c": 7.38, "beta": 108.03}, "sites": [["Ag", "1a", 0, 0, 0], ["Y", "2m", 0.2341, 0, 0.7328], ["Y", "2n", 0.2436, 0.5, 0.2576], ["Te", "1e", 0.5, 0.5, 0], ["Se", "1f", 0, 0.5, 0.5], ["Se", "1g", 0.5, 0, 0.5]], "relaxed_in": "r²SCAN+rVV10", "starting_structure": "a calculated one from the Alexandria database"}, "values": {"plasma_frequency_eV": 3.03, "rms_fermi_velocity_1e5_m_per_s": 4.05, "resistivity_times_mean_free_path_1e-16_ohm_m2": 23.0, "lowest_plasma_frequency_eV": 2.65, "highest_plasma_frequency_eV": 3.35, "resistivity_times_mean_free_path_along_best_axis_1e-16_ohm_m2": 19.3, "resistivity_times_mean_free_path_along_worst_axis_1e-16_ohm_m2": 28.5}, "ground_state": {"method": "r²SCAN+rVV10", "program": "dft", "energy_above_hull_meV_per_atom": 66, "magnetic_order": "none"}, "notes_on_the_results": {"notes": ["The plasma frequency is 3.35 eV at 9° from the normal to the bc plane, 3.06 along b and 2.65 at 9° from c, with a root mean square of 3.03. On their own k-mesh, these sums have 0.55 states per eV and atom at the Fermi level.", "The resistivity times λ is 19.3 × 10⁻¹⁶ Ω m² at 7° from the normal to the bc plane, 23.0 along b and 28.5 at 7° from c, with a harmonic mean of 23.0."]}, "run_times": {"this_property": ["r²SCAN+rVV10 single point with band energies, 7 runs (8 atoms, 240 k-points): from 11 s (bands at 113 k-points) to 40 s (bands at 2,006 k-points) on 16 vCPUs (AMD EPYC), summing to 2.2 min.", "BoltzTraP2, band interpolation and Boltzmann transport, 4 runs (8 atoms, 5 bands): from 3 s (113 irreducible k-points) to 26 s (2,006 irreducible k-points) on 4 vCPUs (AMD EPYC), summing to 38 s.", "Together these used 37 vCPU-minutes."]}}